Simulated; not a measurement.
{"formula": "CoNiAs", "space_group": "Pnma", "property": "Bader charges", "method": {"name": "r²SCAN, with Bader's analysis of the density", "program": "our DFT code", "known_error": "In our tests on over 100 crystals, our DFT code's and VASP's mean charges of an element differed by 0.01 e in the median, and by about 0.3 e at most, in perchlorates, where our DFT code's match a calculation with all the electrons."}, "notes": ["A Bader charge is not an oxidation state: in a salt it's usually smaller, and in an alloy it also counts how the atoms share the space.", "Our own script averages the atoms' charges, and gives any maximum of the density on a bond between two like atoms of a non-metal or metalloid to those atoms.", "Electrons between the atoms, as in an electride, count as an atom's unless the density has a maximum there.", "The remaining notes are on the crystal's structure and ground state.", "r²SCAN puts the magnetic metals Cr, Fe and Co too low in energy beside many of their compounds, so one that has been made can seem unstable, most of all where that element is among its competing phases."], "caution": "The crystal's structure or ground state is in some doubt; see the notes after the results.", "values": {"mean_charges_e": {"Co": 0.07, "Ni": 0.23, "As": -0.3}, "mean_basin_volumes_Å3": {"Co": 10.5, "Ni": 11.0, "As": 14.4}}, "structure": {"cell": {"a": 6.065, "b": 3.495, "c": 6.784}, "sites": [["Co", "4c", 0.1361, 0.25, 0.067], ["Ni", "4c", 0.036, 0.25, 0.6601], ["As", "4c", 0.2592, 0.25, 0.3738]], "relaxed_in": "r²SCAN", "starting_structure": "a guess, made by putting other elements into another crystal's structure, and relaxing or resizing it with learned potentials"}, "ground_state": {"method": "r²SCAN", "program": "our DFT code", "energy_above_hull_meV_per_atom": 86, "magnetic_order": "none"}, "notes_on_the_results": {"notes": ["The remaining notes are on the crystal's structure and ground state.", "Another structure of this formula, one from OQMD in space group P4/nmm, lies 14 meV per atom below the crystal."]}, "run_times": {"this_property": ["Our DFT code, r²SCAN single point with Bader charges (12 atoms, 600 k-points): 2.4 min on 4 vCPUs (Intel Xeon)."]}}